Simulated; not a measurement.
{"formula": "LiNpBr5", "space_group": "C2/c", "property": "electric field gradients and quadrupole couplings", "method": {"name": "r²SCAN+U (U = 1 eV on Np)", "program": "dft", "known_error": "In our tests on 74 crystals, none a known magnet or with a U, 83 quadrupole couplings lay typically 10% from the measured ones, but small ones can be far off, and in four salts with nearly degenerate d orbitals Fe's Mössbauer splittings were mostly 1.6 to 3 times too large."}, "notes": ["The gradients are for atoms at rest. Vzz is the tensor's principal value of largest size. A coupling is the size of eQVzz/h, for the isotope's tabulated quadrupole moment Q (Stone, IAEA, INDC(NDS)-0833, 2021). A site's number counts its element's sites in the structure's order.", "Spin–orbit coupling is left out, which can move the gradients at and beside Np. In our tests it moved some heavy elements' by next to nothing, and Bi's in Bi₂Se₃ by over half.", "The gradients are those of the magnetic state, whose order, uneven filling of the orbitals or slight distortion can give a site a gradient or an asymmetry that the structure's symmetry forbids. Where it makes a site's atoms differ, the largest is given. An NQR line leaves out the hyperfine field of that order, which would split it.", "The remaining notes are on the crystal's structure and ground state.", "The ground state's moments on neptunium are the spins alone, without the orbital moments that spin–orbit coupling brings. The real moments on neptunium, and their order, may be quite different, or they may vanish.", "With spin–orbit coupling a gap in r²SCAN+U is usually too narrow, so it needn't be nearer the real one than the gap without.", "r²SCAN+U can choose the wrong magnetic order, or give one to a crystal that really has none."], "caution": "The crystal's structure or ground state is in some doubt; see the notes after the results.", "values": {"sites": {"Li": {"Vzz_1e21_V_per_m2": -0.023, "asymmetry": 0.65, "isotope": "7Li", "quadrupole_coupling_size_MHz": 0.022, "highest_NQR_line_MHz": 0.012}, "Np": {"Vzz_1e21_V_per_m2": null}, "Br1": {"Vzz_1e21_V_per_m2": 19.8, "asymmetry": 0.27, "Vzz_axis": "at 16° to its shortest bond (to Np)", "isotope": "79Br", "quadrupole_coupling_size_MHz": 148, "highest_NQR_line_MHz": 74.7}, "Br2": {"Vzz_1e21_V_per_m2": 13.6, "asymmetry": 0.2, "Vzz_axis": "towards a neighbouring Np", "isotope": "79Br", "quadrupole_coupling_size_MHz": 101, "highest_NQR_line_MHz": 51.0}, "Br3": {"Vzz_1e21_V_per_m2": 13.1, "asymmetry": 0.46, "Vzz_axis": "towards a neighbouring Np", "isotope": "79Br", "quadrupole_coupling_size_MHz": 97.5, "highest_NQR_line_MHz": 50.5}}}, "structure": {"cell": {"a": 10.738, "b": 10.093, "c": 10.635, "beta": 118.23}, "sites": [["Li", "4e", 0, 0.1314, 0.25], ["Np", "4c", 0.25, 0.25, 0], ["Br", "4e", 0, 0.67, 0.25], ["Br", "8f", 0.1173, 0.3015, 0.1598], ["Br", "8f", 0.1711, 0.011, 0.473]], "relaxed_in": "r²SCAN+U (U = 1 eV on Np)", "starting_structure": "a calculated one from the Alexandria database"}, "ground_state": {"method": "r²SCAN+U", "program": "dft", "energy_above_hull_meV_per_atom": 40, "magnetic_order": "antiferromagnetic", "kind_of_order_is_decided_in_this_method": false}, "notes_on_the_results": {"notes": ["In 10²¹ V/m², Vzz comes out as +24.0 (asymmetry 0.13) at Np. That isn't given as a value, since the f shell may be partly filled, and this calculation can't be relied on for which of its orbitals are filled.", "By Löwdin's projections, Br1's p orbital along the axis of Vzz holds 1.63 electrons, and the two across it 1.83 each on average; Br2's p orbital along the axis of Vzz holds 1.69 electrons, and the two across it 1.84 each on average; Br3's p orbital along the axis of Vzz holds 1.69 electrons, and the two across it 1.85 each on average. These counts move charge from anions to cations, so they compare only between sites with like neighbours, and to about 0.03 electron. In our tests an imbalance of under 0.2 electron followed the gradient poorly.", "The remaining notes are on the crystal's structure and ground state.", "The magnetic order is undecided, since the lowest states are too close to rank with confidence.", "The gap depends on the order: in r²SCAN+U and on the same k-points, another state, with a net moment of 3.0 μB per formula unit, has a gap that is 0.23 eV narrower.", "The electrons with a U may settle in several states, and this is the lowest that a search found in this cell."]}, "run_times": {"this_property": ["r²SCAN+U single point with electric field gradients (14 atoms, 98 k-points, spin-polarised): 66 s on 16 vCPUs (Intel Xeon).", "r²SCAN+U single point (14 atoms, 98 k-points, spin-polarised): 2.1 min on 16 vCPUs (Intel Xeon).", "Together these used 52 vCPU-minutes."]}}